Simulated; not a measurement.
{"formula": "SrMgAlSn2", "space_group": "I-4m2", "property": "plasma frequency and Fermi velocity", "method": {"name": "r²SCAN", "program": "The DFT code and BoltzTraP2 26.3.1", "known_error": "In our tests on 28 metals, its plasma frequencies missed the measured ones by 13% in the median and were mostly too high, most of all in the magnets Fe and FeSn, at 1.7 and 2.6 times the measured."}, "notes": ["BoltzTraP2 interpolated the bands from 338 irreducible k-points. The sums over the Fermi surface are at 300 K, without spin–orbit coupling. The plasma frequency is Drude's, unscreened. All electrons are taken to have one mean free path λ, which isn't calculated. Correlations that make electrons heavier are left out."], "values": {"plasma_frequency_eV": 4.17, "rms_fermi_velocity_1e5_m_per_s": 7.55, "resistivity_times_mean_free_path_1e-16_ohm_m2": 23.7, "lowest_plasma_frequency_eV": 3.18, "highest_plasma_frequency_eV": 5.65, "resistivity_times_mean_free_path_along_best_axis_1e-16_ohm_m2": 13.9, "resistivity_times_mean_free_path_along_worst_axis_1e-16_ohm_m2": 36.6}, "structure": {"cell": {"a": 4.535, "c": 13.18}, "sites": [["Sr", "2a", 0, 0, 0], ["Mg", "2c", 0, 0.5, 0.25], ["Al", "2d", 0, 0.5, 0.75], ["Sn", "4e", 0, 0, 0.3824]], "relaxed_in": "r²SCAN", "starting_structure": "a calculated one from the Alexandria database"}, "ground_state": {"method": "r²SCAN", "program": "dft", "energy_above_hull_meV_per_atom": 62, "magnetic_order": "none"}, "notes_on_the_results": {"notes": ["The plasma frequency is 3.18 eV in the ab plane and 5.65 along c, with a root mean square of 4.17. On their own k-mesh, these sums have 0.32 states per eV and atom at the Fermi level.", "The resistivity times λ is 36.6 × 10⁻¹⁶ Ω m² in the ab plane and 13.9 along c, with a harmonic mean of 23.7."]}, "run_times": {"this_property": ["r²SCAN single point with band energies, 2 runs (5 atoms, 400 k-points): 21 s (bands at 65 k-points) and 25 s (bands at 153 k-points) on 4 vCPUs (Intel Xeon).", "r²SCAN single point with band energies, 3 runs (5 atoms, 400 k-points): from 6 s (bands at 338 k-points) to 8 s (bands at 320 k-points) on 16 vCPUs (AMD EPYC), summing to 22 s.", "BoltzTraP2, band interpolation and Boltzmann transport, 3 runs (5 atoms, 5 bands): from 8 s (65 irreducible k-points) to 8 s (338 irreducible k-points) on 4 vCPUs (AMD EPYC), summing to 24 s.", "Together these used 11 vCPU-minutes."]}}